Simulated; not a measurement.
{"formula": "Y3VPt12", "space_group": "P4/mmm", "property": "magnetic ordering temperature, exchange couplings and magnons", "method": {"name": "r²SCAN linear response, with a classical Monte Carlo", "program": "The DFT code and UppASD 6.0.2"}, "notes": ["The spins are turned slightly, with all the electrons free to relax, and the energy is mapped on E = −Σ J e·e over pairs of unit vectors, so a positive J favours parallel spins.", "The Curie–Weiss temperature is much rougher than an ordering temperature, and can have the wrong sign where couplings compete.", "A coupling's neighbours are the number of such pairs that an atom of its first site has, on average.", "The values leave out spin–orbit coupling.", "The remaining notes are on the crystal's structure and ground state.", "r²SCAN can give a metal moments that are too large, or that the real one lacks, and can choose the wrong order."], "caution": "Some of these results are doubtful; see the notes after them.", "structure": {"cell": {"a": 4.043, "c": 16.22}, "sites": [["Y", "1a", 0, 0, 0], ["Y", "2g", 0, 0, 0.2546], ["V", "1b", 0, 0, 0.5], ["Pt", "1c", 0.5, 0.5, 0], ["Pt", "1d", 0.5, 0.5, 0.5], ["Pt", "2h", 0.5, 0.5, 0.2578], ["Pt", "4i", 0, 0.5, 0.1284], ["Pt", "4i", 0, 0.5, 0.3871]], "relaxed_in": "r²SCAN", "starting_structure": "a calculated one from the Alexandria database"}, "values": {"curie_temperature_K": 66, "mean_field_temperature_K": 167, "curie_weiss_temperature_K": 167, "model_keeps_the_order": true, "magnon_bandwidth_meV": 207, "mean_spins_with_what_they_induce_μB": {"V": 0.94}, "chief_couplings": [{"pair": "V–V", "distance_Å": 4.04, "neighbours": 4, "J_meV": 3.5}, {"pair": "V–V", "distance_Å": 5.72, "neighbours": 4, "J_meV": 10.5}, {"pair": "V–V", "distance_Å": 8.09, "neighbours": 4, "J_meV": -0.9}, {"pair": "V–V", "distance_Å": 9.04, "neighbours": 8, "J_meV": -0.41}, {"pair": "V–V", "distance_Å": 11.44, "neighbours": 4, "J_meV": -1.6}, {"pair": "V–V", "distance_Å": 16.72, "neighbours": 8, "J_meV": 0.16}]}, "ground_state": {"method": "r²SCAN", "program": "dft", "energy_above_hull_meV_per_atom": 11, "magnetic_order": "ferromagnetic", "kind_of_order_is_decided_in_this_method": false}, "notes_on_the_results": {"notes": ["In this calculation it is a metal.", "All of one atom's couplings add up to: V +43.3 meV. The model fades them out between 12 and 24 Å, and each sum is of the faded ones, though the chief couplings are given whole.", "In the model this order is stable against every small turn, so no spiral, canting or other order lies lower.", "Moments this small change their size as they turn, which the model leaves out, so the temperatures may be wrong by a factor of two or more.", "The magnons are from linear spin-wave theory without anisotropy, and the stiffness D of ħω = Dq² is 98 meV Å², the geometric mean of three principal values that run from 39 to 160. That is an exchange stiffness A of 0.14 pJ/m. But the long waves depend too much on distant couplings for that to be given as a value. The higher magnons would be broadened by the electrons' spin flips. The model holds these small moments at a fixed size, so its magnons may be far off.", "The response is on a k-mesh of 432 points, with a smearing of 0.1 eV.", "A metal's distant couplings converge slowly. In our test on 142 metals of up to 16 atoms, by the force theorem, a k-mesh 1.5 times as fine, with the couplings faded out by 36 Å, changed the mean-field temperature by a median 1%. It changed those stiffnesses and magnon speeds that we would give as values by a median 3%, and one in ten by over 14%, and it reversed the order's stability against small turns in 9 of the metals.", "The remaining notes are on the crystal's structure and ground state.", "The magnetic order is undecided, since the lowest states are too close to rank with confidence."]}, "run_times": {"this_property": ["r²SCAN single point (16 atoms, 64 k-points, spin-polarised, light settings): 11 s on 4 vCPUs (AMD EPYC).", "r²SCAN single point with exchange couplings (16 atoms, 432 k-points, spin-polarised): 4.6 min on 16 vCPUs (Intel Xeon).", "UppASD, classical Heisenberg Monte Carlo temperature scan with the model's ground state and spin waves (1 spin and 115 couplings per cell, supercells of some thousands of spins): 3.4 min on 2 vCPUs (AMD EPYC).", "Together these used 81 vCPU-minutes."]}}